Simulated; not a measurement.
{"formula": "C3H8AgN5O2", "space_group": "P2_1", "property": "orbital make-up of the electronic states", "method": {"name": "r²SCAN+rVV10, with Löwdin's projections of the states", "program": "our DFT code", "known_error": "In our tests on 61 crystals, our DFT code and VASP agreed within 0.05 eV on a centre and 1 point on a share nine times in ten, but another choice of orbitals often changes a share by 10 to 60% of itself, and typically moves a centre by 0.1 eV, or by 0.3 for an early metal's d and 0.7 for a metal's p."}, "notes": ["Our DFT code projects the states on free atoms' orbitals, made orthogonal by Löwdin's method, and our own script averages over energy, so counts and shares are approximate.", "A shell's centre is the mean energy of the middle 80% of its filled states, over all its element's atoms, and its marks are the means around their 10% and 90% points. Its count includes its share of the bonds, so a formally empty shell has one too.", "Energies are from the valence-band top, and states are counted down to −12 eV. A shell may have gaps between its marks, so its centre is a mean and needn't be a level. Weight in a distant band can pull a mark far out, and the centre too.", "The shares of the highest filled and the lowest empty state are means over any states that are degenerate with them. Those within 0.3 eV can differ, since a flatter band nearby can outweigh that state.", "The rest of the states lies in shells that aren't named, such as most elements' outer s, or in no orbital, as between the atoms. Most metals' empty p shells aren't projected on, so their neighbours' counts and shares take in part of that weight.", "The remaining notes are on the crystal's structure and ground state.", "r²SCAN+rVV10 puts Cu's and Ag's filled d levels too high, so such a compound's gap is typically 0.6 to 1.1 eV too narrow, and can close."], "caution": "Some of these results are doubtful; see the notes after them.", "structure": {"cell": {"a": 3.551, "b": 11.623, "c": 8.718, "beta": 94.81}, "sites": [["Ag", "2a", 0.0295, 0.0014, 0.2982], ["C", "2a", 0.4, 0.9211, 0.8226], ["C", "2a", 0.4197, 0.5627, 0.3737], ["C", "2a", 0.4557, 0.5347, 0.2185], ["O", "2a", 0.2274, 0.7076, 0.146], ["O", "2a", 0.2694, 0.8532, 0.7206], ["N", "2a", 0.094, 0.3373, 0.608], ["N", "2a", 0.183, 0.1566, 0.19], ["N", "2a", 0.3621, 0.6105, 0.1082], ["N", "2a", 0.3829, 0.5954, 0.4976], ["N", "2a", 0.4206, 0.897, 0.9726], ["H", "2a", 0.004, 0.7224, 0.7971], ["H", "2a", 0.0086, 0.7708, 0.3306], ["H", "2a", 0.0167, 0.8327, 0.5039], ["H", "2a", 0.2256, 0.1497, 0.0765], ["H", "2a", 0.3767, 0.3248, 0.6081], ["H", "2a", 0.4282, 0.1844, 0.2466], ["H", "2a", 0.3236, 0.8215, 0.0163], ["H", "2a", 0.5454, 0.9551, 0.0468]], "relaxed_in": "r²SCAN+rVV10", "starting_structure": "a measured one from the Crystallography Open Database"}, "values": {"filled_shells": {"Ag 4d": {"electrons_per_atom": 9.8, "centre_eV": -2.39, "lower_mark_eV": -4.2, "upper_mark_eV": -1.3}, "C 2p": {"electrons_per_atom": 2.1, "centre_eV": -5.67, "lower_mark_eV": -10.2, "upper_mark_eV": -1.5}, "O 2p": {"electrons_per_atom": 4.6, "centre_eV": -3.64, "lower_mark_eV": -7.7, "upper_mark_eV": -0.4}, "N 2p": {"electrons_per_atom": 3.9, "centre_eV": -5.42, "lower_mark_eV": -8.4, "upper_mark_eV": -1.6}, "H 1s": {"electrons_per_atom": 0.5, "centre_eV": -7.47, "lower_mark_eV": -9.2, "upper_mark_eV": -5.4}}, "shares_within_0.3_eV_of_the_valence_band_top_percent": {"O 2p": 49, "N 2p": 27, "Ag 4d": 6, "C 2p": 3, "H 1s": 1, "the rest": 12}, "shares_within_0.3_eV_of_the_conduction_band_bottom_percent": {"N 2p": 51, "O 2p": 24, "C 2p": 20, "H 1s": 1, "Ag 4d": 1, "the rest": 4}, "shares_of_the_highest_filled_state_percent": {"O 2p": 33, "N 2p": 31, "Ag 4d": 19, "C 2p": 5, "the rest": 12}, "shares_of_the_lowest_empty_state_percent": {"N 2p": 51, "O 2p": 26, "C 2p": 17, "H 1s": 1, "the rest": 5}}, "ground_state": {"method": "r²SCAN+rVV10", "program": "our DFT code", "energy_above_hull_meV_per_atom": 240, "magnetic_order": "none"}, "notes_on_the_results": {"notes": ["What a shell has below the lowest energy that is counted, as in the 2s bands of N, O and F, is left out, so its count can be short. That limit may run through a band here, so the marks and centres of C 2p may depend on it.", "The remaining notes are on the crystal's structure and ground state.", "Its volume ends 10% smaller and its cell's a ends 7% shorter than in the measured structure from which it began. The calculation leaves out thermal and zero-point expansion."]}, "run_times": {"this_property": ["Our DFT code, r²SCAN+rVV10 single point with density of states (38 atoms, 63 k-points, 560-point k-mesh for the density of states): 1.9 min on 16 vCPUs (AMD EPYC)."]}}